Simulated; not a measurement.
{"formula": "Au2SbP2", "space_group": "C2/m", "property": "plasma frequency and Fermi velocity", "method": {"name": "r²SCAN", "program": "The DFT code and BoltzTraP2 26.3.1", "known_error": "In our tests on 28 metals, its plasma frequencies missed the measured ones by 13% in the median and were mostly too high, most of all in the magnets Fe and FeSn, at 1.7 and 2.6 times the measured."}, "caution": "Some of these results are doubtful; see the notes after them.", "values": {"plasma_frequency_eV": null, "rms_fermi_velocity_1e5_m_per_s": null, "resistivity_times_mean_free_path_1e-16_ohm_m2": null}, "structure": {"cell": {"a": 6.075, "b": 15.285, "c": 4.988, "beta": 111.64}, "sites": [["Au", "4e", 0.25, 0.25, 0], ["Au", "4h", 0, 0.1316, 0.5], ["Sb", "4i", 0.2618, 0, 0.9967], ["P", "8j", 0.1803, 0.3657, 0.6657]], "relaxed_in": "r²SCAN", "starting_structure": "a calculated one, made by putting other elements into a structure from the Materials Project or the Crystallography Open Database and relaxing it with the learned potential PET-OMat"}, "ground_state": {"method": "r²SCAN", "program": "dft", "energy_above_hull_meV_per_atom": 0, "magnetic_order": "none"}, "notes_on_the_results": {"notes": ["BoltzTraP2 interpolated the bands from 13178 irreducible k-points. The sums over the Fermi surface are at 300 K, without spin–orbit coupling. The plasma frequency is Drude's, unscreened. All electrons are taken to have one mean free path λ, which isn't calculated. Correlations that make electrons heavier are left out. The figures below failed a check, so they are only a guide, and aren't given as values.", "The plasma frequency is 1.08 eV at 2° from [101], 0.54 at 14° from [10−1] and 0.43 along b, with a root mean square of 0.74. The root-mean-square velocity is 4.41 × 10⁵ m/s. On their own k-mesh, these sums have 0.023 states per eV and atom at the Fermi level.", "The resistivity times λ is 224 × 10⁻¹⁶ Ω m² along [101], 674 at 13° from [10−1] and 987 along b, with a harmonic mean of 431.", "With under 0.02 states per eV and atom at the Fermi level the sums are unsure, since the k-meshes may miss or misjudge such small pockets of carriers.", "The remaining notes are on the crystal's structure and ground state.", "The ground state's bands, in r²SCAN, touch or overlap only slightly, and that functional can close a real gap."]}, "run_times": {"this_property": ["r²SCAN single point with band energies, 24 runs (10 atoms, 240 k-points): from 16 s (bands at 114 k-points) to 53 s (bands at 1,464 k-points) on 16 vCPUs (AMD EPYC), summing to 13 min.", "BoltzTraP2, band interpolation and Boltzmann transport, 4 runs (10 atoms, 3 bands): from 3 s (114 irreducible k-points) to 16 s (2,082 irreducible k-points) on 4 vCPUs (Intel Xeon), summing to 26 s.", "BoltzTraP2, band interpolation and Boltzmann transport, 2 runs (10 atoms, 3 bands): 96 s (6,130 irreducible k-points) and 7.8 min (13,178 irreducible k-points) on 32 vCPUs (Intel Xeon).", "Together these used 8.6 vCPU-hours."]}}